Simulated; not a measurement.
{"formula": "Mn2Rh5ZnB2", "space_group": "P4/mbm", "property": "orbital make-up of the electronic states", "method": {"name": "r²SCAN, with Löwdin's projections of the states", "program": "our DFT code", "known_error": "In our tests on 61 crystals, our DFT code and VASP agreed within 0.05 eV on a centre and 1 point on a share nine times in ten, but another choice of orbitals often changes a share by 10 to 60% of itself, and typically moves a centre by 0.1 eV, or by 0.3 for an early metal's d and 0.7 for a metal's p."}, "notes": ["Our DFT code projects the states on free atoms' orbitals, made orthogonal by Löwdin's method, and our own script averages over energy, so counts and shares are approximate.", "A shell's centre is the mean energy of the middle 80% of its filled states, over all its element's atoms, and its marks are the means around their 10% and 90% points. Its count includes its share of the bonds, so a formally empty shell has one too.", "In our tests against measurement (in arXiv:1505.05245 and arXiv:2007.11150), r²SCAN put the d states of Zn and Cd 1.6 to 3.2 eV too high.", "Energies are from the Fermi level, and states are counted down to −12 eV, or −17 for Zn 3d and B 2p. A shell may have gaps between its marks, so its centre is a mean and needn't be a level. Weight in a distant band can pull a mark far out, and the centre too.", "Densities of states are of both spins, and are converged to about 5%, except beside narrow peaks and in dips. Those at the Fermi level are averaged over about 0.1 eV, so beside a steep edge they take in its tail.", "The rest of the states lies in shells that aren't named, such as most elements' outer s, or in no orbital, as between the atoms. Most metals' empty p shells aren't projected on, so their neighbours' counts and shares take in part of that weight.", "The remaining notes are on the crystal's structure and ground state.", "r²SCAN can give a metal moments that are too large, or that the real one lacks, and can choose the wrong order."], "structure": {"cell": {"a": 9.274, "c": 2.892}, "sites": [["Mn", "4g", 0.177, 0.677, 0], ["Rh", "2c", 0, 0.5, 0.5], ["Rh", "8j", 0.0704, 0.2155, 0.5], ["Zn", "2a", 0, 0, 0], ["B", "4g", 0.3721, 0.8721, 0]], "relaxed_in": "r²SCAN", "starting_structure": "a calculated one from the Alexandria database"}, "values": {"filled_shells": {"Mn 3d": {"electrons_per_atom": 5.4, "centre_eV": -3.06, "lower_mark_eV": -4.7, "upper_mark_eV": -1.1}, "Rh 4d": {"electrons_per_atom": 8.4, "centre_eV": -2.88, "lower_mark_eV": -5.7, "upper_mark_eV": -0.9}, "Zn 3d": {"electrons_per_atom": 9.9, "centre_eV": -7.11, "lower_mark_eV": -7.4, "upper_mark_eV": -6.1}, "B 2p": {"electrons_per_atom": 2.4, "centre_eV": -4.76, "lower_mark_eV": -6.7, "upper_mark_eV": -1.7}}, "states_at_the_fermi_level_per_eV_per_atom": 0.32, "mean_states_per_eV_per_atom_in_ranges_from_the_fermi_level": {"−1.5 to 0 eV": 0.87, "−0.3 to 0 eV": 0.33, "0 to 0.3 eV": 0.32, "0 to 1.5 eV": 0.31}, "shares_at_the_fermi_level_percent": {"Rh 4d": 66, "Mn 3d": 9, "B 2p": 9, "the rest": 16}, "states_at_the_fermi_level_per_eV_per_atom_of_its_element": {"Mn 3d": 0.15, "Rh 4d": 0.42, "Zn 3d": 0.015, "B 2p": 0.14}}, "ground_state": {"method": "r²SCAN", "program": "our DFT code", "energy_above_hull_meV_per_atom": 0, "magnetic_order": "antiferromagnetic"}, "notes_on_the_results": {"notes": ["Within 1.5 eV of the Fermi level the density of states, per eV and atom and averaged over about 0.1 eV, is highest (1.41) at the lower end of that range. Within 1.5 eV of the Fermi level it is lowest (0.19) at +0.75 eV."]}, "run_times": {"this_property": ["Our DFT code, r²SCAN single point with density of states (40 atoms, 7×7×7 k-mesh, 13×13×13 k-mesh for the density of states, spin-polarised): 18 min on 16 vCPUs (AMD EPYC)."]}}